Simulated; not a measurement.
{"material": "amorphous Hf₀.₈Sr₀.₂O₁.₃₁N₀.₃₃ on 4H-SiC", "family": "amorphous insulators on GaN and silicon carbide", "design": {"channel": "4H-SiC", "host": "Hf", "guest": "Sr", "share": 0.2, "nitrogen": 0.2}, "what": "one periodic stack of amorphous Hf₀.₈Sr₀.₂O₁.₃₁N₀.₃₃ and 4H-SiC(0001), with two interfaces", "formula": "Hf29Sr7C120H24N14O56Si120", "method": "Quenched from the melt with the learned potential PET-MAD, and partly relaxed in r²SCAN with the channel's inner planes held. The barriers use this stack's line-up, HSE06 edges for the channel, and dielectric-dependent PBE0 edges for the vibrating glass. The channel is two mirrored halves, whose backs are capped with hydrogen and face each other across a gap.", "check_against_measurements": {"summary": "Barriers for holes were compared with 18 photoemission values from three groups, mostly of simple oxides on GaN. A change of insulator within one group's values was 0.63 eV off, against 1.03 eV for predicting no change, but among the metal oxides alone it was hardly better than predicting no change. Barriers for electrons failed the same check (1.6 eV off, no better than no change), and oxynitrides, the interface's own dipole and the other properties are unchecked.", "properties": {"barrier for holes": {"bar": "missed, with an error in a change of 0.63 eV, where 0.5 was allowed and predicting no change gives 1.03", "least_change_taken_as_resolved": "0.65 eV"}}, "failed": {"barrier for electrons": "an error in a change of 1.63 eV, against a bar of 0.50 and 1.60 for predicting no change"}}, "known_limit": "Against 12 measured cases on GaN and SiC, ten of this method's conduction edges were within about 0.8 eV, as often high as low. MgO's was about 3 eV too low, and that of an oxide of Al and Ti 1.5 eV too high. So a change in the barrier for electrons between insulators was no better than predicting none.", "caveats": ["By our own rule, a cell is partly crystallised if its cations' strongest Bragg peak is over half a perfect crystal's. Glassy ones have 0.15 to 0.4 of it, and some lie between.", "The hybrid's gaps of these glasses can miss those of real films by about 2 eV either way. Silica's is 9.9 eV against a measured 8.9 (Afanas'ev and Stesmans, 2000), and MgO's barriers on GaN are 2.3 eV for holes and 0.1 for electrons, against a measured 1.2 and 2.8 (Supardan and colleagues, 2019)."], "against_photoemission": "This very pair wasn't compared. In the check's HfO₂ on 4H-SiC, the insulator's conduction edge over the channel's valence edge is 0.23 eV above one group's measured value, and the barrier for holes is 0.57 eV above one group's measured value. Nitrogen moves the valence edge, and this design may miss by another amount.", "quench_ps": 13.8, "partly_crystallised": false, "strongest_bragg_peak_of_the_cations": 0.296, "barriers_ev": {"electrons": 0.108, "holes": 1.432}, "r2scan_gap_at_one_k_point_ev": 2.435, "largest_force_left_ev_angstrom": 0.18, "structure_from_learned_potential": {"lattice_angstrom": [[9.228, 5.328, 0.0], [-9.228, 5.328, 0.0], [0.0, 0.0, 44.314]], "sites_fractional": [["Si", 0.0092, 0.5023, 0.6182], ["Si", 0.1701, 0.838, 0.6184], ["Si", 0.0052, 0.0077, 0.6196], ["Si", 0.1705, 0.3375, 0.6174], ["Si", 0.3371, 0.6725, 0.6181], ["Si", 0.3353, 0.1749, 0.6176], ["Si", 0.5004, 0.5067, 0.6156], ["Si", 0.6665, 0.8355, 0.6181], ["Si", 0.5062, 0.0067, 0.62], ["Si", 0.6653, 0.3406, 0.6171], ["Si", 0.8402, 0.6684, 0.6178], ["Si", 0.8334, 0.1706, 0.6245], ["C", 0.1705, 0.6724, 0.6041], ["C", 0.3369, 0.0059, 0.6055], ["C", 0.1687, 0.1706, 0.6038], ["C", 0.333, 0.5055, 0.6029], ["C", 0.5019, 0.8385, 0.6041], ["C", 0.4983, 0.3378, 0.6025], ["C", 0.6727, 0.6711, 0.6041], ["C", 0.8356, 0.0051, 0.6066], ["C", 0.6705, 0.172, 0.6055], ["C", 0.84, 0.5026, 0.6041], ["C", 0.0044, 0.8396, 0.6048], ["C", 0.0001, 0.3323, 0.6055], ["Si", 0.1672, 0.6677, 0.5615], ["Si", 0.3342, 0.0011, 0.562], ["Si", 0.1669, 0.1672, 0.5614], ["Si", 0.3327, 0.5009, 0.561], ["Si", 0.5002, 0.8344, 0.5617], ["Si", 0.4992, 0.3334, 0.5608], ["Si", 0.6681, 0.6677, 0.5614], ["Si", 0.8338, 0.0018, 0.5628], ["Si", 0.668, 0.1671, 0.5626], ["Si", 0.8348, 0.5002, 0.5616], ["Si", 0.0007, 0.8347, 0.5618], ["Si", 0.9987, 0.3321, 0.5623], ["C", 0.1667, 0.5, 0.5475], ["C", 0.3333, 0.8333, 0.5475], ["C", 0.1667, 1.0, 0.5475], ["C", 0.3333, 0.3333, 0.5475], ["C", 0.5, 0.6667, 0.5475], ["C", 0.5, 0.1667, 0.5475], ["C", 0.6667, 0.5, 0.5475], ["C", 0.8333, 0.8333, 0.5475], ["C", 0.6667, 1.0, 0.5475], ["C", 0.8333, 0.3333, 0.5475], ["C", 0.0, 0.6667, 0.5475], ["C", 0.0, 0.1667, 0.5475], ["Si", 0.1667, 0.5, 0.5048], ["Si", 0.3333, 0.8333, 0.5048], ["Si", 0.1667, 1.0, 0.5048], ["Si", 0.3333, 0.3333, 0.5048], ["Si", 0.5, 0.6667, 0.5048], ["Si", 0.5, 0.1667, 0.5048], ["Si", 0.6667, 0.5, 0.5048], ["Si", 0.8333, 0.8333, 0.5048], ["Si", 0.6667, 1.0, 0.5048], ["Si", 0.8333, 0.3333, 0.5048], ["Si", 0.0, 0.6667, 0.5048], ["Si", 0.0, 0.1667, 0.5048], ["C", 0.1667, 0.6667, 0.4905], ["C", 0.3333, 0.0, 0.4905], ["C", 0.1667, 0.1667, 0.4905], ["C", 0.3333, 0.5, 0.4905], ["C", 0.5, 0.8333, 0.4905], ["C", 0.5, 0.3333, 0.4905], ["C", 0.6667, 0.6667, 0.4905], ["C", 0.8333, 0.0, 0.4905], ["C", 0.6667, 0.1667, 0.4905], ["C", 0.8333, 0.5, 0.4905], ["C", 0.0, 0.8333, 0.4905], ["C", 0.0, 0.3333, 0.4905], ["Si", 0.1667, 0.6667, 0.4479], ["Si", 0.3333, 0.0, 0.4479], ["Si", 0.1667, 0.1667, 0.4479], ["Si", 0.3333, 0.5, 0.4479], ["Si", 0.5, 0.8333, 0.4479], ["Si", 0.5, 0.3333, 0.4479], ["Si", 0.6667, 0.6667, 0.4479], ["Si", 0.8333, 0.0, 0.4479], ["Si", 0.6667, 0.1667, 0.4479], ["Si", 0.8333, 0.5, 0.4479], ["Si", 0.0, 0.8333, 0.4479], ["Si", 0.0, 0.3333, 0.4479], ["C", 1.0, 0.5, 0.4339], ["C", 0.1667, 0.8333, 0.4339], ["C", 0.0, 0.0, 0.4339], ["C", 0.1667, 0.3333, 0.4339], ["C", 0.3333, 0.6667, 0.4339], ["C", 0.3333, 0.1667, 0.4339], ["C", 0.5, 0.5, 0.4339], ["C", 0.6667, 0.8333, 0.4339], ["C", 0.5, 1.0, 0.4339], ["C", 0.6667, 0.3333, 0.4339], ["C", 0.8333, 0.6667, 0.4339], ["C", 0.8333, 0.1667, 0.4339], ["Si", 1.0, 0.5, 0.3911], ["Si", 0.1667, 0.8333, 0.3911], ["Si", 0.0, 0.0, 0.3911], ["Si", 0.1667, 0.3333, 0.3911], ["Si", 0.3333, 0.6667, 0.3911], ["Si", 0.3333, 0.1667, 0.3911], ["Si", 0.5, 0.5, 0.3911], ["Si", 0.6667, 0.8333, 0.3911], ["Si", 0.5, 1.0, 0.3911], ["Si", 0.6667, 0.3333, 0.3911], ["Si", 0.8333, 0.6667, 0.3911], ["Si", 0.8333, 0.1667, 0.3911], ["C", 0.1667, 0.6667, 0.3769], ["C", 0.3333, 0.0, 0.3769], ["C", 0.1667, 0.1667, 0.3769], ["C", 0.3333, 0.5, 0.3769], ["C", 0.5, 0.8333, 0.3769], ["C", 0.5, 0.3333, 0.3769], ["C", 0.6667, 0.6667, 0.3769], ["C", 0.8333, 0.0, 0.3769], ["C", 0.6667, 0.1667, 0.3769], ["C", 0.8333, 0.5, 0.3769], ["C", 0.0, 0.8333, 0.3769], ["C", 0.0, 0.3333, 0.3769], ["H", 0.1667, 0.6667, 0.3528], ["H", 0.3333, 0.0, 0.3528], ["H", 0.1667, 0.1667, 0.3528], ["H", 0.3333, 0.5, 0.3528], ["H", 0.5, 0.8333, 0.3528], ["H", 0.5, 0.3333, 0.3528], ["H", 0.6667, 0.6667, 0.3528], ["H", 0.8333, 0.0, 0.3528], ["H", 0.6667, 0.1667, 0.3528], ["H", 0.8333, 0.5, 0.3528], ["H", 0.0, 0.8333, 0.3528], ["H", 0.0, 0.3333, 0.3528], ["Si", 0.9968, 0.4987, 0.9965], ["Si", 0.1645, 0.8379, 0.9967], ["Si", 0.9938, 0.9971, 0.0002], ["Si", 0.1648, 0.3324, 0.9996], ["Si", 0.3298, 0.6697, 0.9962], ["Si", 0.3287, 0.1666, 0.0016], ["Si", 0.5036, 0.5013, 0.9983], ["Si", 0.6635, 0.8345, 0.001], ["Si", 0.4969, 0.0029, 0.0036], ["Si", 0.6615, 0.3297, 0.002], ["Si", 0.8311, 0.6621, 0.9999], ["Si", 0.8295, 0.1646, 0.0002], ["C", 0.1626, 0.6675, 0.0113], ["C", 0.3289, 0.0003, 0.0148], ["C", 0.1619, 0.1653, 0.0142], ["C", 0.3329, 0.5019, 0.0119], ["C", 0.4956, 0.8331, 0.0142], ["C", 0.4968, 0.3326, 0.0147], ["C", 0.6669, 0.6682, 0.0138], ["C", 0.8305, 0.0002, 0.0145], ["C", 0.6663, 0.1668, 0.0154], ["C", 0.8311, 0.4963, 0.0138], ["C", 0.997, 0.8318, 0.0133], ["C", 0.9982, 0.3335, 0.013], ["Si", 0.1658, 0.6667, 0.0552], ["Si", 0.3318, 0.9994, 0.0572], ["Si", 0.1658, 0.1666, 0.0569], ["Si", 0.3333, 0.5008, 0.0556], ["Si", 0.4986, 0.8323, 0.0569], ["Si", 0.4994, 0.3336, 0.0571], ["Si", 0.6668, 0.6669, 0.0566], ["Si", 0.833, 0.0001, 0.057], ["Si", 0.6672, 0.167, 0.0576], ["Si", 0.8337, 0.4997, 0.0566], ["Si", 0.9996, 0.8328, 0.0563], ["Si", 0.0, 0.3341, 0.0562], ["C", 0.1667, 0.5, 0.0709], ["C", 0.3333, 0.8333, 0.0709], ["C", 0.1667, 1.0, 0.0709], ["C", 0.3333, 0.3333, 0.0709], ["C", 0.5, 0.6667, 0.0709], ["C", 0.5, 0.1667, 0.0709], ["C", 0.6667, 0.5, 0.0709], ["C", 0.8333, 0.8333, 0.0709], ["C", 0.6667, 1.0, 0.0709], ["C", 0.8333, 0.3333, 0.0709], ["C", 0.0, 0.6667, 0.0709], ["C", 0.0, 0.1667, 0.0709], ["Si", 0.1667, 0.5, 0.1136], ["Si", 0.3333, 0.8333, 0.1136], ["Si", 0.1667, 1.0, 0.1136], ["Si", 0.3333, 0.3333, 0.1136], ["Si", 0.5, 0.6667, 0.1136], ["Si", 0.5, 0.1667, 0.1136], ["Si", 0.6667, 0.5, 0.1136], ["Si", 0.8333, 0.8333, 0.1136], ["Si", 0.6667, 1.0, 0.1136], ["Si", 0.8333, 0.3333, 0.1136], ["Si", 0.0, 0.6667, 0.1136], ["Si", 0.0, 0.1667, 0.1136], ["C", 0.1667, 0.6667, 0.1279], ["C", 0.3333, 0.0, 0.1279], ["C", 0.1667, 0.1667, 0.1279], ["C", 0.3333, 0.5, 0.1279], ["C", 0.5, 0.8333, 0.1279], ["C", 0.5, 0.3333, 0.1279], ["C", 0.6667, 0.6667, 0.1279], ["C", 0.8333, 0.0, 0.1279], ["C", 0.6667, 0.1667, 0.1279], ["C", 0.8333, 0.5, 0.1279], ["C", 0.0, 0.8333, 0.1279], ["C", 0.0, 0.3333, 0.1279], ["Si", 0.1667, 0.6667, 0.1705], ["Si", 0.3333, 0.0, 0.1705], ["Si", 0.1667, 0.1667, 0.1705], ["Si", 0.3333, 0.5, 0.1705], ["Si", 0.5, 0.8333, 0.1705], ["Si", 0.5, 0.3333, 0.1705], ["Si", 0.6667, 0.6667, 0.1705], ["Si", 0.8333, 0.0, 0.1705], ["Si", 0.6667, 0.1667, 0.1705], ["Si", 0.8333, 0.5, 0.1705], ["Si", 0.0, 0.8333, 0.1705], ["Si", 0.0, 0.3333, 0.1705], ["C", 1.0, 0.5, 0.1845], ["C", 0.1667, 0.8333, 0.1845], ["C", 0.0, 0.0, 0.1845], ["C", 0.1667, 0.3333, 0.1845], ["C", 0.3333, 0.6667, 0.1845], ["C", 0.3333, 0.1667, 0.1845], ["C", 0.5, 0.5, 0.1845], ["C", 0.6667, 0.8333, 0.1845], ["C", 0.5, 1.0, 0.1845], ["C", 0.6667, 0.3333, 0.1845], ["C", 0.8333, 0.6667, 0.1845], ["C", 0.8333, 0.1667, 0.1845], ["Si", 1.0, 0.5, 0.2273], ["Si", 0.1667, 0.8333, 0.2273], ["Si", 0.0, 0.0, 0.2273], ["Si", 0.1667, 0.3333, 0.2273], ["Si", 0.3333, 0.6667, 0.2273], ["Si", 0.3333, 0.1667, 0.2273], ["Si", 0.5, 0.5, 0.2273], ["Si", 0.6667, 0.8333, 0.2273], ["Si", 0.5, 1.0, 0.2273], ["Si", 0.6667, 0.3333, 0.2273], ["Si", 0.8333, 0.6667, 0.2273], ["Si", 0.8333, 0.1667, 0.2273], ["C", 0.1667, 0.6667, 0.2415], ["C", 0.3333, 0.0, 0.2415], ["C", 0.1667, 0.1667, 0.2415], ["C", 0.3333, 0.5, 0.2415], ["C", 0.5, 0.8333, 0.2415], ["C", 0.5, 0.3333, 0.2415], ["C", 0.6667, 0.6667, 0.2415], ["C", 0.8333, 0.0, 0.2415], ["C", 0.6667, 0.1667, 0.2415], ["C", 0.8333, 0.5, 0.2415], ["C", 0.0, 0.8333, 0.2415], ["C", 0.0, 0.3333, 0.2415], ["H", 0.1667, 0.6667, 0.2657], ["H", 0.3333, 0.0, 0.2657], ["H", 0.1667, 0.1667, 0.2657], ["H", 0.3333, 0.5, 0.2657], ["H", 0.5, 0.8333, 0.2657], ["H", 0.5, 0.3333, 0.2657], ["H", 0.6667, 0.6667, 0.2657], ["H", 0.8333, 0.0, 0.2657], ["H", 0.6667, 0.1667, 0.2657], ["H", 0.8333, 0.5, 0.2657], ["H", 0.0, 0.8333, 0.2657], ["H", 0.0, 0.3333, 0.2657], ["N", 0.6265, 0.3065, 0.8441], ["Hf", 0.1528, 0.1811, 0.6891], ["N", 0.6835, 0.9117, 0.7177], ["N", 0.9824, 0.482, 0.9567], ["O", 0.4909, 0.5166, 0.6518], ["N", 0.4706, 0.2344, 0.7811], ["O", 0.8241, 0.4749, 0.7908], ["Hf", 0.2162, 0.5037, 0.687], ["N", 0.8268, 0.1759, 0.664], ["N", 0.4545, 0.994, 0.9037], ["N", 0.6455, 0.3594, 0.6539], ["O", 0.287, 0.9309, 0.7635], ["O", 0.4012, 0.9197, 0.7157], ["O", 0.3308, 0.1724, 0.9066], ["Hf", 0.8583, 0.1314, 0.7137], ["O", 0.333, 0.3785, 0.7045], ["Sr", 0.7977, 0.7957, 0.9274], ["Hf", 0.505, 0.8623, 0.9407], ["Hf", 0.2731, 0.2927, 0.8021], ["O", 0.2363, 0.0678, 0.7133], ["O", 0.523, 0.5009, 0.9625], ["N", 0.4621, 0.7129, 0.8399], ["Hf", 0.4483, 0.1568, 0.8715], ["O", 0.0234, 0.0251, 0.6567], ["O", 0.2772, 0.4079, 0.7665], ["Hf", 0.3066, 0.0186, 0.8068], ["O", 0.9032, 0.3518, 0.8999], ["O", 0.4757, 0.7325, 0.7692], ["O", 0.9928, 0.0359, 0.7182], ["O", 0.9864, 0.9967, 0.963], ["O", 0.1747, 0.8396, 0.6569], ["O", 0.0623, 0.2011, 0.9077], ["O", 0.0668, 0.3083, 0.7077], ["O", 0.3023, 0.1559, 0.8401], ["Sr", 0.1275, 0.7406, 0.9149], ["Hf", 0.5181, 0.4016, 0.6822], ["O", 0.4563, 0.4528, 0.8212], ["O", 0.9652, 0.7808, 0.7743], ["Sr", 0.0153, 0.3652, 0.777], ["N", 0.837, 0.6059, 0.9009], ["Hf", 0.0088, 0.6681, 0.8067], ["O", 0.5022, 0.2165, 0.7044], ["O", 0.4451, 0.0074, 0.8399], ["O", 0.1616, 0.0829, 0.7856], ["Hf", 0.3515, 0.5094, 0.8561], ["Hf", 0.0013, 0.6423, 0.6834], ["O", 0.1312, 0.8637, 0.8264], ["Hf", 0.678, 0.4957, 0.8724], ["Hf", 0.5153, 0.8827, 0.8695], ["O", 0.4939, 0.4909, 0.8831], ["Hf", 0.8019, 0.473, 0.9357], ["O", 0.7272, 0.6208, 0.8328], ["O", 0.1401, 0.6194, 0.7131], ["N", 0.7044, 0.1825, 0.729], ["O", 0.8854, 0.2775, 0.825], ["Hf", 0.2947, 0.739, 0.7462], ["N", 0.3404, 0.6893, 0.9574], ["O", 0.8819, 0.1208, 0.7603], ["Hf", 0.5195, 0.8414, 0.6866], ["O", 0.2116, 0.5208, 0.8847], ["Sr", 0.0378, 0.0319, 0.854], ["O", 0.156, 0.3187, 0.9618], ["O", 0.6463, 0.3137, 0.9642], ["Sr", 0.3585, 0.4924, 0.9294], ["Sr", 0.807, 0.5733, 0.7437], ["O", 0.6085, 0.5702, 0.7738], ["N", 0.505, 0.0056, 0.6592], ["O", 0.328, 0.1794, 0.6565], ["O", 0.7022, 0.0297, 0.8551], ["O", 0.7487, 0.8862, 0.7993], ["Hf", 0.4781, 0.1604, 0.937], ["O", 0.8239, 0.1608, 0.9626], ["O", 0.3233, 0.1653, 0.9638], ["O", 0.5034, 0.0227, 0.966], ["O", 0.1699, 0.863, 0.9605], ["O", 0.8646, 0.6703, 0.6545], ["Hf", 0.6783, 0.154, 0.8253], ["O", 0.0019, 0.7806, 0.7146], ["Hf", 0.4526, 0.544, 0.7411], ["Sr", 0.8206, 0.8202, 0.6882], ["O", 0.1811, 0.3394, 0.6545], ["O", 0.3403, 0.6726, 0.6556], ["O", 0.046, 0.5154, 0.6552], ["O", 0.0472, 0.931, 0.9026], ["O", 0.5636, 0.7925, 0.9039], ["Hf", 0.6843, 0.954, 0.764], ["O", 0.5829, 0.0487, 0.7849], ["O", 0.1408, 0.6381, 0.7788], ["O", 0.6159, 0.5587, 0.7124], ["O", 0.8285, 0.6414, 0.9629], ["N", 0.388, 0.6539, 0.7138], ["Hf", 0.1387, 0.0917, 0.9307], ["O", 0.0181, 0.5666, 0.8445], ["N", 0.1644, 0.3447, 0.8328], ["O", 0.842, 0.4626, 0.7003], ["Hf", 0.5043, 0.1234, 0.7458], ["Hf", 0.6208, 0.4138, 0.804], ["Hf", 0.5991, 0.6929, 0.81], ["O", 0.649, 0.826, 0.6548], ["Hf", 0.7086, 0.2598, 0.6837], ["O", 0.6098, 0.3137, 0.9055], ["Hf", 0.3397, 0.0122, 0.6806], ["Hf", 0.0854, 0.9489, 0.7471], ["O", 0.6607, 0.8478, 0.9639], ["Hf", 0.0186, 0.3989, 0.8603], ["Hf", 0.9794, 0.2995, 0.9366]]}, "structure_after_r2scan": {"lattice_angstrom": [[9.228, 5.328, 0.0], [-9.228, 5.328, 0.0], [0.0, 0.0, 44.314]], "sites_fractional": [["Si", 0.0091, 0.4974, 0.6173], ["Si", 0.1684, 0.8329, 0.618], ["Si", 0.0031, 0.002, 0.6198], ["Si", 0.1689, 0.3321, 0.6177], ["Si", 0.3364, 0.6675, 0.6189], ["Si", 0.334, 0.1707, 0.6177], ["Si", 0.4998, 0.5023, 0.6165], ["Si", 0.6662, 0.8317, 0.619], ["Si", 0.5067, 0.002, 0.6205], ["Si", 0.6634, 0.3345, 0.6169], ["Si", 0.8372, 0.6651, 0.6173], ["Si", 0.835, 0.1668, 0.6239], ["C", 0.1711, 0.6691, 0.604], ["C", 0.3367, 0.0022, 0.6059], ["C", 0.1672, 0.1659, 0.604], ["C", 0.3326, 0.5013, 0.6037], ["C", 0.5014, 0.8339, 0.6048], ["C", 0.497, 0.3346, 0.6026], ["C", 0.6702, 0.6676, 0.6043], ["C", 0.8347, 0.0001, 0.6066], ["C", 0.67, 0.1674, 0.6053], ["C", 0.8387, 0.499, 0.6042], ["C", 0.0031, 0.8355, 0.6046], ["C", 0.0007, 0.3285, 0.6048], ["Si", 0.1677, 0.6672, 0.5614], ["Si", 0.3344, 0.0006, 0.5621], ["Si", 0.1665, 0.1664, 0.5615], ["Si", 0.3327, 0.5003, 0.5614], ["Si", 0.5002, 0.8337, 0.562], ["Si", 0.4987, 0.3331, 0.5609], ["Si", 0.6675, 0.6672, 0.5616], ["Si", 0.8335, 0.0006, 0.5628], ["Si", 0.6677, 0.1662, 0.5625], ["Si", 0.8345, 0.4995, 0.5616], ["Si", 0.0005, 0.8341, 0.5618], ["Si", 0.999, 0.3314, 0.562], ["C", 0.1667, 0.5, 0.5475], ["C", 0.3333, 0.8333, 0.5475], ["C", 0.1667, 1.0, 0.5475], ["C", 0.3333, 0.3333, 0.5475], ["C", 0.5, 0.6667, 0.5475], ["C", 0.5, 0.1667, 0.5475], ["C", 0.6667, 0.5, 0.5475], ["C", 0.8333, 0.8333, 0.5475], ["C", 0.6667, 1.0, 0.5475], ["C", 0.8333, 0.3333, 0.5475], ["C", 0.0, 0.6667, 0.5475], ["C", 0.0, 0.1667, 0.5475], ["Si", 0.1667, 0.5, 0.5048], ["Si", 0.3333, 0.8333, 0.5048], ["Si", 0.1667, 1.0, 0.5048], ["Si", 0.3333, 0.3333, 0.5048], ["Si", 0.5, 0.6667, 0.5048], ["Si", 0.5, 0.1667, 0.5048], ["Si", 0.6667, 0.5, 0.5048], ["Si", 0.8333, 0.8333, 0.5048], ["Si", 0.6667, 1.0, 0.5048], ["Si", 0.8333, 0.3333, 0.5048], ["Si", 0.0, 0.6667, 0.5048], ["Si", 0.0, 0.1667, 0.5048], ["C", 0.1667, 0.6667, 0.4905], ["C", 0.3333, 0.0, 0.4905], ["C", 0.1667, 0.1667, 0.4905], ["C", 0.3333, 0.5, 0.4905], ["C", 0.5, 0.8333, 0.4905], ["C", 0.5, 0.3333, 0.4905], ["C", 0.6667, 0.6667, 0.4905], ["C", 0.8333, 0.0, 0.4905], ["C", 0.6667, 0.1667, 0.4905], ["C", 0.8333, 0.5, 0.4905], ["C", 0.0, 0.8333, 0.4905], ["C", 0.0, 0.3333, 0.4905], ["Si", 0.1667, 0.6667, 0.4479], ["Si", 0.3333, 0.0, 0.4479], ["Si", 0.1667, 0.1667, 0.4479], ["Si", 0.3333, 0.5, 0.4479], ["Si", 0.5, 0.8333, 0.4479], ["Si", 0.5, 0.3333, 0.4479], ["Si", 0.6667, 0.6667, 0.4479], ["Si", 0.8333, 0.0, 0.4479], ["Si", 0.6667, 0.1667, 0.4479], ["Si", 0.8333, 0.5, 0.4479], ["Si", 0.0, 0.8333, 0.4479], ["Si", 0.0, 0.3333, 0.4479], ["C", 1.0, 0.5, 0.4339], ["C", 0.1667, 0.8333, 0.4339], ["C", 0.0, 0.0, 0.4339], ["C", 0.1667, 0.3333, 0.4339], ["C", 0.3333, 0.6667, 0.4339], ["C", 0.3333, 0.1667, 0.4339], ["C", 0.5, 0.5, 0.4339], ["C", 0.6667, 0.8333, 0.4339], ["C", 0.5, 1.0, 0.4339], ["C", 0.6667, 0.3333, 0.4339], ["C", 0.8333, 0.6667, 0.4339], ["C", 0.8333, 0.1667, 0.4339], ["Si", 1.0, 0.5, 0.3911], ["Si", 0.1667, 0.8333, 0.3911], ["Si", 0.0, 0.0, 0.3911], ["Si", 0.1667, 0.3333, 0.3911], ["Si", 0.3333, 0.6667, 0.3911], ["Si", 0.3333, 0.1667, 0.3911], ["Si", 0.5, 0.5, 0.3911], ["Si", 0.6667, 0.8333, 0.3911], ["Si", 0.5, 1.0, 0.3911], ["Si", 0.6667, 0.3333, 0.3911], ["Si", 0.8333, 0.6667, 0.3911], ["Si", 0.8333, 0.1667, 0.3911], ["C", 0.1667, 0.6667, 0.3769], ["C", 0.3333, 0.0, 0.3769], ["C", 0.1667, 0.1667, 0.3769], ["C", 0.3333, 0.5, 0.3769], ["C", 0.5, 0.8333, 0.3769], ["C", 0.5, 0.3333, 0.3769], ["C", 0.6667, 0.6667, 0.3769], ["C", 0.8333, 0.0, 0.3769], ["C", 0.6667, 0.1667, 0.3769], ["C", 0.8333, 0.5, 0.3769], ["C", 0.0, 0.8333, 0.3769], ["C", 0.0, 0.3333, 0.3769], ["H", 0.1667, 0.6667, 0.3528], ["H", 0.3333, 0.0, 0.3528], ["H", 0.1667, 0.1667, 0.3528], ["H", 0.3333, 0.5, 0.3528], ["H", 0.5, 0.8333, 0.3528], ["H", 0.5, 0.3333, 0.3528], ["H", 0.6667, 0.6667, 0.3528], ["H", 0.8333, 0.0, 0.3528], ["H", 0.6667, 0.1667, 0.3528], ["H", 0.8333, 0.5, 0.3528], ["H", 0.0, 0.8333, 0.3528], ["H", 0.0, 0.3333, 0.3528], ["Si", 0.9967, 0.4976, 0.9976], ["Si", 0.1654, 0.8367, 0.9969], ["Si", 0.9965, 0.9986, 0.9989], ["Si", 0.1662, 0.3337, 0.0005], ["Si", 0.3288, 0.6656, 0.9966], ["Si", 0.3292, 0.1664, 0.0007], ["Si", 0.5052, 0.5007, 0.9988], ["Si", 0.6653, 0.8337, 0.0006], ["Si", 0.4978, 0.9995, 0.0033], ["Si", 0.6575, 0.325, 0.0026], ["Si", 0.8319, 0.6654, 0.0008], ["Si", 0.8297, 0.1632, 0.0004], ["C", 0.1629, 0.6665, 0.0118], ["C", 0.3306, 0.0001, 0.0143], ["C", 0.163, 0.1652, 0.0139], ["C", 0.3347, 0.5012, 0.0126], ["C", 0.4964, 0.8308, 0.0141], ["C", 0.4956, 0.3312, 0.015], ["C", 0.6673, 0.6682, 0.0143], ["C", 0.8321, 0.9993, 0.0141], ["C", 0.6659, 0.1644, 0.0156], ["C", 0.829, 0.4955, 0.0135], ["C", 0.9989, 0.8335, 0.0133], ["C", 0.9978, 0.3326, 0.0136], ["Si", 0.1659, 0.6665, 0.0554], ["Si", 0.3321, 0.9995, 0.0568], ["Si", 0.1659, 0.1662, 0.0567], ["Si", 0.3339, 0.5008, 0.0559], ["Si", 0.4987, 0.8319, 0.0567], ["Si", 0.4987, 0.333, 0.0571], ["Si", 0.6667, 0.6671, 0.0567], ["Si", 0.8335, 0.9998, 0.0567], ["Si", 0.667, 0.1663, 0.0577], ["Si", 0.833, 0.4992, 0.0566], ["Si", 0.0, 0.8335, 0.0562], ["Si", 0.9997, 0.3336, 0.0565], ["C", 0.1667, 0.5, 0.0709], ["C", 0.3333, 0.8333, 0.0709], ["C", 0.1667, 1.0, 0.0709], ["C", 0.3333, 0.3333, 0.0709], ["C", 0.5, 0.6667, 0.0709], ["C", 0.5, 0.1667, 0.0709], ["C", 0.6667, 0.5, 0.0709], ["C", 0.8333, 0.8333, 0.0709], ["C", 0.6667, 1.0, 0.0709], ["C", 0.8333, 0.3333, 0.0709], ["C", 0.0, 0.6667, 0.0709], ["C", 0.0, 0.1667, 0.0709], ["Si", 0.1667, 0.5, 0.1136], ["Si", 0.3333, 0.8333, 0.1136], ["Si", 0.1667, 1.0, 0.1136], ["Si", 0.3333, 0.3333, 0.1136], ["Si", 0.5, 0.6667, 0.1136], ["Si", 0.5, 0.1667, 0.1136], ["Si", 0.6667, 0.5, 0.1136], ["Si", 0.8333, 0.8333, 0.1136], ["Si", 0.6667, 1.0, 0.1136], ["Si", 0.8333, 0.3333, 0.1136], ["Si", 0.0, 0.6667, 0.1136], ["Si", 0.0, 0.1667, 0.1136], ["C", 0.1667, 0.6667, 0.1279], ["C", 0.3333, 0.0, 0.1279], ["C", 0.1667, 0.1667, 0.1279], ["C", 0.3333, 0.5, 0.1279], ["C", 0.5, 0.8333, 0.1279], ["C", 0.5, 0.3333, 0.1279], ["C", 0.6667, 0.6667, 0.1279], ["C", 0.8333, 0.0, 0.1279], ["C", 0.6667, 0.1667, 0.1279], ["C", 0.8333, 0.5, 0.1279], ["C", 0.0, 0.8333, 0.1279], ["C", 0.0, 0.3333, 0.1279], ["Si", 0.1667, 0.6667, 0.1705], ["Si", 0.3333, 0.0, 0.1705], ["Si", 0.1667, 0.1667, 0.1705], ["Si", 0.3333, 0.5, 0.1705], ["Si", 0.5, 0.8333, 0.1705], ["Si", 0.5, 0.3333, 0.1705], ["Si", 0.6667, 0.6667, 0.1705], ["Si", 0.8333, 0.0, 0.1705], ["Si", 0.6667, 0.1667, 0.1705], ["Si", 0.8333, 0.5, 0.1705], ["Si", 0.0, 0.8333, 0.1705], ["Si", 0.0, 0.3333, 0.1705], ["C", 1.0, 0.5, 0.1845], ["C", 0.1667, 0.8333, 0.1845], ["C", 0.0, 0.0, 0.1845], ["C", 0.1667, 0.3333, 0.1845], ["C", 0.3333, 0.6667, 0.1845], ["C", 0.3333, 0.1667, 0.1845], ["C", 0.5, 0.5, 0.1845], ["C", 0.6667, 0.8333, 0.1845], ["C", 0.5, 1.0, 0.1845], ["C", 0.6667, 0.3333, 0.1845], ["C", 0.8333, 0.6667, 0.1845], ["C", 0.8333, 0.1667, 0.1845], ["Si", 1.0, 0.5, 0.2273], ["Si", 0.1667, 0.8333, 0.2273], ["Si", 0.0, 0.0, 0.2273], ["Si", 0.1667, 0.3333, 0.2273], ["Si", 0.3333, 0.6667, 0.2273], ["Si", 0.3333, 0.1667, 0.2273], ["Si", 0.5, 0.5, 0.2273], ["Si", 0.6667, 0.8333, 0.2273], ["Si", 0.5, 1.0, 0.2273], ["Si", 0.6667, 0.3333, 0.2273], ["Si", 0.8333, 0.6667, 0.2273], ["Si", 0.8333, 0.1667, 0.2273], ["C", 0.1667, 0.6667, 0.2415], ["C", 0.3333, 0.0, 0.2415], ["C", 0.1667, 0.1667, 0.2415], ["C", 0.3333, 0.5, 0.2415], ["C", 0.5, 0.8333, 0.2415], ["C", 0.5, 0.3333, 0.2415], ["C", 0.6667, 0.6667, 0.2415], ["C", 0.8333, 0.0, 0.2415], ["C", 0.6667, 0.1667, 0.2415], ["C", 0.8333, 0.5, 0.2415], ["C", 0.0, 0.8333, 0.2415], ["C", 0.0, 0.3333, 0.2415], ["H", 0.1667, 0.6667, 0.2657], ["H", 0.3333, 0.0, 0.2657], ["H", 0.1667, 0.1667, 0.2657], ["H", 0.3333, 0.5, 0.2657], ["H", 0.5, 0.8333, 0.2657], ["H", 0.5, 0.3333, 0.2657], ["H", 0.6667, 0.6667, 0.2657], ["H", 0.8333, 0.0, 0.2657], ["H", 0.6667, 0.1667, 0.2657], ["H", 0.8333, 0.5, 0.2657], ["H", 0.0, 0.8333, 0.2657], ["H", 0.0, 0.3333, 0.2657], ["N", 0.6349, 0.2515, 0.8446], ["Hf", 0.1439, 0.1631, 0.6899], ["N", 0.6788, 0.9086, 0.7203], ["N", 0.9796, 0.4809, 0.9579], ["O", 0.4914, 0.507, 0.653], ["N", 0.4627, 0.1869, 0.7821], ["O", 0.8297, 0.4156, 0.7898], ["Hf", 0.2179, 0.4879, 0.6872], ["N", 0.8296, 0.1705, 0.6629], ["N", 0.4439, 0.9543, 0.9039], ["N", 0.6339, 0.3385, 0.6536], ["O", 0.2689, 0.8992, 0.7624], ["O", 0.3905, 0.9028, 0.7143], ["O", 0.3265, 0.1336, 0.9052], ["Hf", 0.8587, 0.1301, 0.7195], ["O", 0.3298, 0.3629, 0.7044], ["Sr", 0.7901, 0.7844, 0.9242], ["Hf", 0.5007, 0.8448, 0.9401], ["Hf", 0.2956, 0.2576, 0.802], ["O", 0.223, 0.0438, 0.7125], ["O", 0.5305, 0.5009, 0.9631], ["N", 0.4978, 0.6761, 0.8379], ["Hf", 0.4461, 0.1081, 0.8712], ["O", 0.018, 0.0129, 0.6573], ["O", 0.2935, 0.3787, 0.7684], ["Hf", 0.3021, 0.9708, 0.8073], ["O", 0.9288, 0.3526, 0.8994], ["O", 0.5384, 0.6979, 0.7719], ["O", 0.9865, 0.0189, 0.7212], ["O", 0.9951, 0.0022, 0.9616], ["O", 0.1706, 0.8302, 0.6563], ["O", 0.0977, 0.2333, 0.9084], ["O", 0.0647, 0.2941, 0.7086], ["O", 0.3052, 0.1103, 0.8394], ["Sr", 0.1341, 0.7111, 0.9191], ["Hf", 0.5158, 0.3856, 0.6824], ["O", 0.4847, 0.4135, 0.8234], ["O", 0.9522, 0.7444, 0.7741], ["Sr", 0.0397, 0.3482, 0.7866], ["N", 0.838, 0.5825, 0.9024], ["Hf", 0.9848, 0.6256, 0.8085], ["O", 0.493, 0.1959, 0.7054], ["O", 0.4374, 0.9521, 0.8396], ["O", 0.1533, 0.0484, 0.7878], ["Hf", 0.378, 0.4765, 0.8552], ["Hf", 0.9903, 0.6284, 0.6799], ["O", 0.122, 0.8198, 0.8264], ["Hf", 0.6909, 0.4516, 0.8737], ["Hf", 0.4944, 0.8217, 0.8685], ["O", 0.5143, 0.4605, 0.8842], ["Hf", 0.7955, 0.4749, 0.9411], ["O", 0.7717, 0.5764, 0.8306], ["O", 0.1237, 0.5931, 0.7097], ["N", 0.7159, 0.1991, 0.7296], ["O", 0.9002, 0.2103, 0.833], ["Hf", 0.256, 0.7108, 0.7416], ["N", 0.3337, 0.6763, 0.9577], ["O", 0.8765, 0.109, 0.7641], ["Hf", 0.5159, 0.8309, 0.6879], ["O", 0.2499, 0.5258, 0.8806], ["Sr", 0.0082, 0.992, 0.842], ["O", 0.1597, 0.3308, 0.9633], ["O", 0.6368, 0.3011, 0.965], ["Sr", 0.3634, 0.481, 0.9289], ["Sr", 0.8141, 0.5228, 0.7425], ["O", 0.6175, 0.5092, 0.774], ["N", 0.5071, 0.9986, 0.6601], ["O", 0.3245, 0.1712, 0.6566], ["O", 0.6883, 0.9747, 0.8597], ["O", 0.7796, 0.8648, 0.8043], ["Hf", 0.4727, 0.1407, 0.9372], ["O", 0.8246, 0.16, 0.9629], ["O", 0.3262, 0.1657, 0.9628], ["O", 0.5048, 0.0095, 0.9658], ["O", 0.1717, 0.8579, 0.9606], ["O", 0.8546, 0.6665, 0.6541], ["Hf", 0.6916, 0.1042, 0.8282], ["O", 0.9997, 0.7568, 0.715], ["Hf", 0.4611, 0.5213, 0.7429], ["Sr", 0.8158, 0.8091, 0.6906], ["O", 0.1779, 0.328, 0.6549], ["O", 0.341, 0.6646, 0.657], ["O", 0.0472, 0.5077, 0.6539], ["O", 0.0191, 0.9355, 0.8979], ["O", 0.5453, 0.7486, 0.9055], ["Hf", 0.6933, 0.9164, 0.768], ["O", 0.5863, 0.0084, 0.7851], ["O", 0.1295, 0.6083, 0.7766], ["O", 0.6197, 0.5415, 0.7133], ["O", 0.8322, 0.652, 0.9636], ["N", 0.381, 0.6374, 0.7186], ["Hf", 0.135, 0.0833, 0.9263], ["O", 0.0331, 0.5117, 0.8381], ["N", 0.1905, 0.3148, 0.8333], ["O", 0.8332, 0.4485, 0.6947], ["Hf", 0.511, 0.0984, 0.7449], ["Hf", 0.6305, 0.3593, 0.8037], ["Hf", 0.6348, 0.6557, 0.8087], ["O", 0.6487, 0.8206, 0.6561], ["Hf", 0.7007, 0.2357, 0.6816], ["O", 0.6106, 0.2792, 0.9055], ["Hf", 0.3341, 0.0035, 0.6799], ["Hf", 0.0792, 0.9201, 0.7481], ["O", 0.6637, 0.8431, 0.9636], ["Hf", 0.0479, 0.3688, 0.8627], ["Hf", 0.985, 0.3015, 0.9383]]}, "definitions": "The barrier for holes is the channel's valence edge less the insulator's, and that for electrons is the insulator's conduction edge less the channel's. By our own rule, the glass's valence edge passes over one filled level for every 20 anions, which in oxides usually puts it 0.2 to 0.7 eV under the highest, and with nitrogen can put it further. Its conduction edge passes over up to as many empty levels that are spread over fewer than ten atoms.", "run_times": ["r²SCAN and HSE06 on the channel's crystal (8 atoms): 8 s on 16 vCPUs (Intel Xeon).", "melt, quench and vibrations of the glass with PET-MAD, 6 runs (105 atoms): 1,721 to 2,619 s each on 4 vCPUs (AMD EPYC).", "r²SCAN relaxation of the glass in the DFT code, 6 runs (105 atoms): 203 to 1,195 s each on 16 vCPUs (AMD EPYC, Intel Xeon).", "levels of the glass in the DFT code, once with HSE06 and twice with dielectric-dependent PBE0, 6 runs (105 atoms): 638 to 1,924 s each on 16 vCPUs (AMD EPYC, Intel Xeon).", "melt and quench of the insulator on the channel with PET-MAD, 10 runs (274 atoms): 914 to 1,472 s each on 16 vCPUs (AMD EPYC, Intel Xeon).", "r²SCAN relaxation of the stack in the DFT code, 10 runs (370 atoms): 238 to 1,042 s each on 16 vCPUs (AMD EPYC, Intel Xeon)."]}